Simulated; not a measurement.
{"formula": "Ta3V3Rh2", "space_group": "Pmm2", "property": "Bader charges", "method": {"name": "r²SCAN, with Bader's analysis of the density", "program": "our DFT code", "known_error": "In our tests on over 100 crystals, our DFT code's and VASP's mean charges of an element differed by 0.01 e in the median, and by about 0.3 e at most, in perchlorates, where our DFT code's match a calculation with all the electrons."}, "notes": ["Sites are numbered by element in the order of the structure's list, and are given only where an element's atoms differ by 0.05 e or more.", "A Bader charge is not an oxidation state: in a salt it's usually smaller, and in an alloy it also counts how the atoms share the space.", "Our own script averages the atoms' charges, and gives any maximum of the density on a bond between two like atoms of a non-metal or metalloid to those atoms.", "Electrons between the atoms, as in an electride, count as an atom's unless the density has a maximum there.", "The values leave out spin–orbit coupling."], "values": {"mean_charges_e": {"Ta": 0.58, "V": 0.7, "Rh": -1.92}, "charges_of_unlike_sites_e": {"Ta1": 0.54, "Ta2": 0.6}, "mean_basin_volumes_Å3": {"Ta": 15.4, "V": 11.6, "Rh": 20.8}}, "structure": {"cell": {"a": 4.907, "b": 5.047, "c": 4.94}, "sites": [["Ta", "1a", 0, 0, 0], ["Ta", "2h", 0.5, 0.2507, 0.2623], ["V", "1a", 0, 0, 0.5022], ["V", "2f", 0.2494, 0.5, 0.7559], ["Rh", "1b", 0, 0.5, 0.2587], ["Rh", "1c", 0.5, 0, 0.7568]], "relaxed_in": "r²SCAN", "starting_structure": "a calculated one from the Open Quantum Materials Database"}, "ground_state": {"method": "r²SCAN", "program": "our DFT code", "energy_above_hull_meV_per_atom": 66, "magnetic_order": "none"}, "run_times": {"this_property": ["Our DFT code, r²SCAN single point with Bader charges (8 atoms, 686 k-points): 38 s on 4 vCPUs (AMD EPYC)."]}}